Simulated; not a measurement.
{"formula": "LaMg2AuGa", "space_group": "I4mm", "property": "surface energy and work function", "of": {"face": "(0 0 1)", "terminations": ["La, with Ga at 1.13 Å beneath it as cut", "Au, with 2 Mg at 1.62 Å beneath it as cut"]}, "method": {"name": "r²SCAN on a slab", "program": "dft", "known_error": "In our r²SCAN tests, work functions were 0.2 eV too low on average and up to 0.7 (37 faces of 16 crystals), and five elements' mean surface energies within 21% of measurement; compounds' are untested."}, "notes": ["The surface stress is rough: in our test on one face of a metal, it went from 0.8 to 1.9 N/m with the mesh and the thickness.", "The cut breaks 20.4 La–Au (3.44 Å), 20.4 La–Mg (3.76 Å) and 5.1 Au–Ga (2.56 Å) bonds per nm², for the two new faces together.", "The slab's two sides differ, so its energy and stress are their means, and any pair of numbers is in the order of the terminations.", "The slab is bare and stoichiometric. A learned potential (PET-OMat) chose its cut and starting positions, from which r²SCAN relaxed it, with its middle held. A reconstruction may have been missed, and no other thickness was tried.", "The values leave out spin–orbit coupling."], "structure": {"cell": {"a": 4.424, "c": 11.771}, "sites": [["La", "2a", 0, 0, 0], ["Mg", "4b", 0, 0.5, 0.2414], ["Au", "2a", 0, 0, 0.3788], ["Ga", "2a", 0, 0, 0.5961]], "relaxed_in": "r²SCAN", "starting_structure": "a calculated one from the Open Quantum Materials Database", "slab": {"atoms": 15, "thickness_A": 17.7, "surface_cell": {"a": 4.42, "b": 4.42, "gamma": 90.0}}}, "values": {"mean_surface_energy_J_per_m2": 1.1, "work_function_eV": [2.59, 3.97], "mean_tensile_surface_stress_averaged_over_directions_N_per_m": 0.1, "outer_atoms_move_out_from_slab_middle_A": [{"La": -0.31}, {"Au": -0.12}]}, "ground_state": {"method": "r²SCAN", "program": "dft", "energy_above_hull_meV_per_atom": 35, "magnetic_order": "none"}, "notes_on_the_results": {"notes": ["Another cut of this face gives 1.1 J/m², as the mean of its two sides."]}, "run_times": {"this_property": ["The learned potential PET-OMat, first guess at the structure, which DFT may not use (5 atoms): 12 s on 4 vCPUs (AMD EPYC).", "The learned potential PET-OMat, screening and relaxations of candidate slabs, 3 runs (at most 112 atoms): from 25 s (1 face) to 2.6 min (12 faces) on 16 vCPUs, summing to 3.6 min.", "r²SCAN relaxation in a fixed cell, 5 runs (cell with vacuum): from 31 s (15 atoms, 81 k-points, 4 steps) to 1.9 min (30 atoms, 45 k-points, 4 steps) on 16 vCPUs, summing to 5.2 min.", "r²SCAN single point, 6 runs: from 18 s (15 atoms, 169 k-points, cell with vacuum) to 2.2 min (30 atoms, 91 k-points, cell with vacuum) on 16 vCPUs, summing to 7.0 min.", "r²SCAN single point, 3 runs (5 atoms): from 2.0 min (2,028 k-points) to 3.8 min (1,944 k-points) on 4 vCPUs (Intel Xeon), summing to 8.3 min.", "Together these used 4.8 vCPU-hours.", "These runs were for 5 cuts of its faces together."]}}